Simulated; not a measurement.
{"film": "amorphous In–Ga oxide (In:Ga = 3:1)", "defect": "one H in an oxygen vacancy", "method": "Plane-wave PAW DFT in VASP 6.6.1, with the potentials In_d, Ga_d_GW, Zn, O and H, at 450 eV, in a periodic amorphous cell of about 72 metal atoms, made self-consistent at the one k-point (¼, ¼, ¼). Each run begins with a rough one in PBEsol, which in a charged cell gives a BRMIX warning, as it starts from neutral atoms. Every run is a single point at a structure that r²SCAN relaxed in our DFT code, in a cell that a learned potential had quenched. A defect's structure is a minimum from a search about one site. It needn't be the lowest there, nor its charge the stable one. The cell has one defect for about 100 O, and a uniform background cancels any charge. Its O are matched to the perfect film's by the least movement, which also names any vacant site, and a distance from the defect is from the nearest of that site and its H. r²SCAN and LAK are meta-GGAs, and HSE06 is a screened hybrid. A quadrupole coupling, as NMR sees it, is C_Q = eQV_zz/h, where V_zz is the largest principal value in size of the electric field gradient at the nucleus, with the atoms at rest and no spin. η is that tensor's asymmetry, from 0 to 1, and near 1 the sign of C_Q means little. Q is 2.85783 for ²H, −25.58 for ¹⁷O, 772 for ¹¹⁵In, 107 for ⁷¹Ga and 122 for ⁶⁷Zn, in mb (Pyykkö, Mol. Phys. 116, 1328, 2018), the last good to 8%. The cores are frozen, so their polarisation is left out. The atoms described are any H, any hydroxyl's O, the nearest metal to any H on metal and, where electrons are trapped, the nearby metal or pair of metals whose spheres gain most s electrons in r²SCAN. Beside an H, those must also match the metals that hold the electrons in our DFT code. If that leaves no O or no metal, the most changed one is added, which is that within 4 Å whose 1s level the defect moves most, up or down. In, Ga and Zn count as bonded to O within 2.65, 2.35 and 2.5 Å, and to H within 2.45, 2.2 and 2.25, and H to O within 1.3.", "film's_making": "The film is modelled by 8 cubic, periodic and stoichiometric cells of 180 atoms, with no surface and no hydrogen of their own. A learned potential cooled each from a melt, at 10 K/ps from 1,900 to 700 K, at no pressure. r²SCAN relaxed the cells to zero pressure, though a cube keeps a shear stress of about 1 GPa, and aged them: it put a vacancy (neutral, and +2) or a proton at each O, or a hydride beside each metal atom, relaxed, undid that and relaxed again, and kept any form that was over 0.04 eV lower with no O–O or metal–metal bond. A wider search can still find lower ones. A sputtered or ALD film isn't made so, and its structure may differ.", "known_errors": "Against PySCF's r²SCAN with all electrons in 11 small molecules, the gradients at In, Ga and Zn were on average 10 to 12% too small with the usual potentials, and 2 to 4% with semicore ones, which free the next s and p shells. With either they were about 4% too small at O, and 3% too large at H. In four cells of amorphous InGaZnO₄, semicore potentials raised In's by 10%, Ga's by 9% and Zn's by 4%. No value here is corrected for that. In five defects' cells with the usual potentials, a cutoff of 600 eV or four k-points moved an element's in r²SCAN by under 1% on average. No larger cell was tried, and no second code has repeated a film.", "lab_check": "Against seven measured couplings of Zn, Ga and O in crystalline oxides and hydroxides, r²SCAN's median miss was 20%, which misses our bar of 15%, LAK's 20% and HSE06's 18%. r²SCAN's were 20 to 26% too small at three Ga, 43% at the one Zn, and up to 17% too large at three O. With semicore potentials, which we tried afterwards, its median miss was 18%. We found none at In or H, or in a film.", "series": "Quadrupole couplings: single H atoms in oxygen vacancies in amorphous In–Ga oxide (In:Ga = 3:1)", "cell": {"name": "cell 2, site 136", "atoms_with_no_defect": "In54 Ga18 O108", "side_Å": 13.36, "film's_density_g/cm³": 6.51}, "charge": "−1", "hydrogen_is": "H on metal", "metals_about_the_vacant_site_in_the_perfect_film": "In3Ga", "atoms_within_4_Å_of_the_defect_or_described_below,_by_their_numbers_in_this_cell,_xyz_in_Å": "the vacant site: -0.26 0.46 0.42; H 179: 0.00 0.00 0.00; Ga 63: 0.19 0.26 -1.64; In 12: -0.92 -1.22 1.30; In 9: -2.38 1.79 -0.05; O 77: -2.70 -0.50 0.30; O 107: 1.43 1.74 -1.52; O 117: -1.38 1.32 -1.96; O 129: -1.16 0.26 3.07; O 108: -0.87 -2.70 -0.28; O 114: 1.52 -0.91 -2.28; O 140: 0.74 -1.52 2.45; O 115: -1.10 -1.14 -2.54; In 51: 2.53 -0.98 1.50; O 166: -2.14 2.48 1.92; O 80: 0.55 2.93 2.31; In 29: 0.31 -2.72 -2.21; In 31: -2.64 -2.03 -1.26; In 19: 0.36 1.55 3.76; O 155: -1.52 3.72 -0.48; O 172: 3.14 0.99 1.59; In 46: 3.16 -1.74 -1.02; In 41: 3.22 1.93 -0.26; In 40: -0.28 3.16 -2.23; Ga 58: -2.76 1.32 3.31", "about_this_form": ["A wider search in r²SCAN has since found a lower form at this site and charge.", "In r²SCAN this form's highest filled level lies over the conduction edge or within 0.3 eV of it, so in a larger cell the band may take its electrons.", "Its H is bonded as at charge +1, and metals nearby trap the two further electrons. Except in Ga-rich films with no In, such forms nearly always lie over their site's form at +1 in HSE06, even with the Fermi level at the conduction edge.", "The film doesn't go back once this defect is undone, so its changes include a lasting rearrangement."], "nuclei": [{"nucleus": "²H of atom 179", "is": "an H on metal", "neighbours_(and_how_many_O_each_metal_has)": "Ga at 1.67 Å (4 O), In at 2.01 Å (5 O); nearest O at 2.71 and 2.74 Å", "C_Q_MHz": {"r²SCAN": 0.07, "LAK": 0.073, "HSE06": 0.073}, "η": {"r²SCAN": 0.09, "LAK": 0.08, "HSE06": 0.09}}, {"nucleus": "¹⁷O of atom 155", "is": "the most changed O within 4 Å", "neighbours_(and_how_many_O_each_metal_has)": "In at 2.10 Å (5 O), In at 2.16 Å (5 O), In at 2.22 Å (6 O)", "from_the_defect_Å": 3.62, "in_the_perfect_film": "Ga at 1.97 Å (4 O), In at 2.18 Å (6 O), In at 2.26 Å (6 O), In at 2.30 Å (6 O)", "moved_from_there_Å": 0.21, "in_the_perfect_film_in_r²SCAN": {"C_Q_MHz": 2.34, "η": 0.75}, "C_Q_MHz": {"r²SCAN": 2.91, "LAK": 2.78, "HSE06": 3.0}, "η": {"r²SCAN": 0.64, "LAK": 0.71, "HSE06": 0.63}}, {"nucleus": "⁷¹Ga of atom 63", "is": "the nearest metal to an H on metal", "neighbours": "O at 1.88, 1.92, 1.94 and 2.11 Å; H at 1.67 Å; nearest metal In at 3.00 Å", "from_the_defect_Å": 1.67, "in_the_perfect_film": "O at 1.81, 1.83, 1.86 and 1.90 Å; nearest metal In at 2.93 Å", "moved_from_there_Å": 0.44, "in_the_perfect_film_in_r²SCAN": {"C_Q_MHz": 16.0, "η": 0.8}, "C_Q_MHz": {"r²SCAN": -15.9, "LAK": -16.0, "HSE06": -16.6}, "η": {"r²SCAN": 0.75, "LAK": 0.73, "HSE06": 0.76}}, {"nucleus": "¹¹⁵In of atom 51", "is": "a metal with a share of the trapped electrons", "neighbours": "O at 2.07, 2.09 and 2.20 Å; nearest metal In at 2.71 Å", "from_the_defect_Å": 3.1, "in_the_perfect_film": "O at 2.11, 2.13, 2.14, 2.20, 2.27 and 2.27 Å; nearest metal In at 3.11 Å", "moved_from_there_Å": 2.29, "s_electrons_gained_in_r²SCAN": 0.23, "in_the_perfect_film_in_r²SCAN": {"C_Q_MHz": 214, "η": 0.39}, "C_Q_MHz": {"r²SCAN": 277, "LAK": 287, "HSE06": 298}, "η": {"r²SCAN": 0.17, "LAK": 0.33, "HSE06": 0.29}}], "other_atoms_within_4_Å": {"columns": "the atom (and its neighbours), its distance from the defect in Å, C_Q in MHz in the perfect film in r²SCAN, the same here in r²SCAN, LAK and HSE06, and η here in r²SCAN", "rows": ["In 12 (5 O and 1 H, was 5 O) 2.01 217 -209 -209 -223 0.67", "In 9 (5 O, was 6 O) 2.55 204 206 203 217 0.73", "O 77 (In4) 2.63 2.44 -2.27 -2.24 -2.29 0.23", "O 107 (In3Ga) 2.72 -2.55 -2.80 -2.65 -2.95 0.85", "O 117 (In3Ga) 2.74 -2.01 1.97 1.99 1.94 0.66", "O 129 (In3Ga) 2.81 2.73 2.64 2.49 2.74 0.37", "O 108 (In4) 2.85 1.94 -2.09 -1.95 -2.23 0.34", "O 114 (In3Ga) 2.89 -3.03 2.64 2.57 -2.76 0.99", "O 140 (In3) 2.98 -3.02 5.56 5.12 5.85 0.60", "O 115 (In3Ga, was In4) 3.00 4.41 2.45 2.29 2.61 0.73", "O 166 (InGa2) 3.15 6.43 6.55 6.15 6.79 0.23", "O 80 (In2Ga, was In3) 3.22 2.26 4.48 4.11 4.69 0.25", "In 29 (6 O) 3.53 74 142 142 149 0.06", "In 31 (5 O) 3.56 198 277 274 289 0.49", "In 19 (4 O, was 5 O) 3.57 364 -281 -278 -298 0.70", "O 172 (In3) 3.63 5.56 5.08 4.61 5.32 0.62", "In 46 (5 O) 3.75 454 90 76 81 0.24", "In 41 (5 O) 3.76 354 285 282 302 0.41", "In 40 (6 O) 3.78 113 75 73 80 0.74", "Ga 58 (5 O) 3.93 12.2 -8.1 -8.1 -8.3 0.70"]}, "run_times": ["r²SCAN ground state, with core levels and field gradients, in VASP, 2 runs (180 atoms): 709 to 739 s each on 16 vCPUs (AMD EPYC).", "LAK ground state, with core levels and field gradients, in VASP (180 atoms): 901 s on 16 vCPUs (Intel Xeon).", "HSE06 ground state, with core levels and field gradients, in VASP (180 atoms): 3,302 s on 16 vCPUs (AMD EPYC)."]}